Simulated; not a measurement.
{"series": "Core levels of the products of the adsorption of SOCl2 on bare silicides and aluminides", "what_changes": "the compound", "about": "These values are gathered from the members' own records, and the series may have further members that aren't given here. A pair of members is compared in the methods that have both. The methods disagree on it if two put it in opposite orders, each by more than any stated margin, and it's otherwise too close to tell if one is within that margin. Signs are counted likewise. A percentage is null where the mean size is within the margin. Agreement between methods doesn't show that they're right.", "quantities": [{"quantity": "Cl 2p3/2 binding energy from the Fermi level, in eV", "methods_and_checks": ["Plane-wave PAW DFT in VASP 6.6.1, as the difference of total energies with and without a core hole, corrected on a surface for the hole's periodic images. Each functional takes the same structure, which r²SCAN+rVV10 in our DFT code relaxed, mostly from a learned potential's proposal. Each element's binding energies are tied to one measured line, so the functionals' agreement on their size shows little, and it's their changes between members that test them. The runs have a frozen core, and on our test molecules r²SCAN's 2p shifts of Al, Si, P and S were on average 6 to 7% larger than all-electron PySCF's, by up to 0.6 eV, and some metals' were off by as large a share or more. A small shift whose initial- and final-state parts nearly cancel can be off by a larger one. A member with unlike atoms of an element gives the sort that its note names. Unless the quantity names an element, that atom can be of another element from one member to the next, as the one that binds comes first. Outside metals each face has its own zero, its vacuum level, so a change of binding energy between faces includes that of their potentials, and spectra wouldn't show it as it stands. Members can differ in their site and coverage, and their own records have the known errors."], "members": [{"member": "bare C54-TiSi₂(001)", "note": "2p3/2 of Cl, bonded to Ti of the surface; its sort is unchecked against measurements", "r²SCAN": 197.94, "RPBE": 197.97, "PBEsol": 198.02}, {"member": "bare CoSi₂(111), ending in a Si–Co–Si trilayer", "note": "2p3/2 of Cl, bonded to Si and Co of the surface; its sort is unchecked against measurements", "r²SCAN": 198.75, "RPBE": 198.78, "PBEsol": 198.82}, {"member": "bare NiSi(010), in the setting Pnma, whose b is the shortest axis", "note": "2p3/2 of Cl, bonded to Si of the surface; its sort is unchecked against measurements", "r²SCAN": 198.43, "RPBE": 198.44, "PBEsol": 198.46}, {"member": "bare NiAl(110)", "note": "2p3/2 of Cl, bonded to Al and 2 Ni of the surface; its sort is unchecked against measurements", "r²SCAN": 198.85, "RPBE": 198.89, "PBEsol": 198.93}, {"member": "bare RuAl(110)", "note": "2p3/2 of Cl, bonded to Al and 2 Ru of the surface; its sort is unchecked against measurements", "r²SCAN": 198.96, "RPBE": 199.0, "PBEsol": 199.06}], "agreement": {"margin": 0.1, "all methods": {"on_each_member's_sign": {"agree": 5, "disagree": 0}, "on_each_pair's_order": {"agree": 9, "disagree": 0, "too_close_to_tell": 1}}, "RPBE against r²SCAN": {"on_each_member's_sign": {"agree": 5, "disagree": 0}, "on_each_pair's_order": {"agree": 9, "disagree": 0, "too_close_to_tell": 1}, "mean_difference": 0.03, "mean_absolute_difference_as_percent_of_the_mean_size": 0.0, "mean_absolute_difference_in_changes_between_members_as_percent_of_their_mean_size": 2.8}, "PBEsol against r²SCAN": {"on_each_member's_sign": {"agree": 5, "disagree": 0}, "on_each_pair's_order": {"agree": 9, "disagree": 0, "too_close_to_tell": 1}, "mean_difference": 0.072, "mean_absolute_difference_as_percent_of_the_mean_size": 0.0, "mean_absolute_difference_in_changes_between_members_as_percent_of_their_mean_size": 6.1}}}, {"quantity": "shift from free SOCl2's Cl bonded to S, in eV", "methods_and_checks": ["Plane-wave PAW DFT in VASP 6.6.1, as the difference of total energies with and without a core hole, corrected on a surface for the hole's periodic images. Each functional takes the same structure, which r²SCAN+rVV10 in our DFT code relaxed, mostly from a learned potential's proposal. Each element's binding energies are tied to one measured line, so the functionals' agreement on their size shows little, and it's their changes between members that test them. The runs have a frozen core, and on our test molecules r²SCAN's 2p shifts of Al, Si, P and S were on average 6 to 7% larger than all-electron PySCF's, by up to 0.6 eV, and some metals' were off by as large a share or more. A small shift whose initial- and final-state parts nearly cancel can be off by a larger one. A member with unlike atoms of an element gives the sort that its note names. Unless the quantity names an element, that atom can be of another element from one member to the next, as the one that binds comes first. Outside metals each face has its own zero, its vacuum level, so a change of binding energy between faces includes that of their potentials, and spectra wouldn't show it as it stands. Members can differ in their site and coverage, and their own records have the known errors."], "members": [{"member": "bare C54-TiSi₂(001)", "note": "2p3/2 of Cl, bonded to Ti of the surface; counted from free SOCl2's Cl bonded to S; its sort is unchecked against measurements", "r²SCAN": -4.72, "RPBE": -4.69, "PBEsol": -4.56}, {"member": "bare CoSi₂(111), ending in a Si–Co–Si trilayer", "note": "2p3/2 of Cl, bonded to Si and Co of the surface; counted from free SOCl2's Cl bonded to S; its sort is unchecked against measurements", "r²SCAN": -2.39, "RPBE": -2.49, "PBEsol": -2.4}, {"member": "bare NiSi(010), in the setting Pnma, whose b is the shortest axis", "note": "2p3/2 of Cl, bonded to Si of the surface; counted from free SOCl2's Cl bonded to S; its sort is unchecked against measurements", "r²SCAN": -3.28, "RPBE": -3.34, "PBEsol": -3.23}, {"member": "bare NiAl(110)", "note": "2p3/2 of Cl, bonded to Al and 2 Ni of the surface; counted from free SOCl2's Cl bonded to S; its sort is unchecked against measurements", "r²SCAN": -2.75, "RPBE": -2.82, "PBEsol": -2.68}, {"member": "bare RuAl(110)", "note": "2p3/2 of Cl, bonded to Al and 2 Ru of the surface; counted from free SOCl2's Cl bonded to S; its sort is unchecked against measurements", "r²SCAN": -2.72, "RPBE": -2.74, "PBEsol": -2.57}], "agreement": {"margin": 0.1, "all methods": {"on_each_member's_sign": {"agree": 5, "disagree": 0}, "on_each_pair's_order": {"agree": 9, "disagree": 0, "too_close_to_tell": 1}}, "RPBE against r²SCAN": {"on_each_member's_sign": {"agree": 5, "disagree": 0}, "on_each_pair's_order": {"agree": 9, "disagree": 0, "too_close_to_tell": 1}, "mean_difference": -0.044, "mean_absolute_difference_as_percent_of_the_mean_size": 1.8, "mean_absolute_difference_in_changes_between_members_as_percent_of_their_mean_size": 5.9}, "PBEsol against r²SCAN": {"on_each_member's_sign": {"agree": 5, "disagree": 0}, "on_each_pair's_order": {"agree": 9, "disagree": 0, "too_close_to_tell": 1}, "mean_difference": 0.084, "mean_absolute_difference_as_percent_of_the_mean_size": 2.8, "mean_absolute_difference_in_changes_between_members_as_percent_of_their_mean_size": 8.4}}}, {"quantity": "S 2p3/2 binding energy from the Fermi level, in eV", "methods_and_checks": ["Plane-wave PAW DFT in VASP 6.6.1, as the difference of total energies with and without a core hole, corrected on a surface for the hole's periodic images. Each functional takes the same structure, which r²SCAN+rVV10 in our DFT code relaxed, mostly from a learned potential's proposal. Each element's binding energies are tied to one measured line, so the functionals' agreement on their size shows little, and it's their changes between members that test them. The runs have a frozen core, and on our test molecules r²SCAN's 2p shifts of Al, Si, P and S were on average 6 to 7% larger than all-electron PySCF's, by up to 0.6 eV, and some metals' were off by as large a share or more. A small shift whose initial- and final-state parts nearly cancel can be off by a larger one. A member with unlike atoms of an element gives the sort that its note names. Unless the quantity names an element, that atom can be of another element from one member to the next, as the one that binds comes first. Outside metals each face has its own zero, its vacuum level, so a change of binding energy between faces includes that of their potentials, and spectra wouldn't show it as it stands. Members can differ in their site and coverage, and their own records have the known errors."], "members": [{"member": "bare C54-TiSi₂(001)", "note": "2p3/2 of S, bonded to 2 Si and Ti of the surface; its sort is unchecked against measurements", "r²SCAN": 162.15, "RPBE": 162.15, "PBEsol": 162.23}, {"member": "bare CoSi₂(111), ending in a Si–Co–Si trilayer", "note": "2p3/2 of S in OS, bonded to O, and to Co and Si of the surface; its sort is unchecked against measurements", "r²SCAN": 163.0, "RPBE": 163.01, "PBEsol": 163.08}, {"member": "bare NiSi(010), in the setting Pnma, whose b is the shortest axis", "note": "2p3/2 of S in OS, bonded to O, and to Si and Ni of the surface; its sort is unchecked against measurements", "r²SCAN": 162.77, "RPBE": 162.78, "PBEsol": 162.85}, {"member": "bare NiAl(110)", "note": "2p3/2 of S in OS, bonded to O, and to Ni and Al of the surface; its sort is unchecked against measurements", "r²SCAN": 162.6, "RPBE": 162.63, "PBEsol": 162.7}, {"member": "bare RuAl(110)", "note": "2p3/2 of S, bonded to 2 Ru and Al of the surface; its sort is unchecked against measurements", "r²SCAN": 161.29, "RPBE": 161.4, "PBEsol": 161.5}], "agreement": {"margin": 0.1, "all methods": {"on_each_member's_sign": {"agree": 5, "disagree": 0}, "on_each_pair's_order": {"agree": 10, "disagree": 0}}, "RPBE against r²SCAN": {"on_each_member's_sign": {"agree": 5, "disagree": 0}, "on_each_pair's_order": {"agree": 10, "disagree": 0}, "mean_difference": 0.032, "mean_absolute_difference_as_percent_of_the_mean_size": 0.0, "mean_absolute_difference_in_changes_between_members_as_percent_of_their_mean_size": 5.9}, "PBEsol against r²SCAN": {"on_each_member's_sign": {"agree": 5, "disagree": 0}, "on_each_pair's_order": {"agree": 10, "disagree": 0}, "mean_difference": 0.11, "mean_absolute_difference_as_percent_of_the_mean_size": 0.1, "mean_absolute_difference_in_changes_between_members_as_percent_of_their_mean_size": 6.9}}}, {"quantity": "shift from free SOCl2's S bonded to O and 2 Cl, in eV", "methods_and_checks": ["Plane-wave PAW DFT in VASP 6.6.1, as the difference of total energies with and without a core hole, corrected on a surface for the hole's periodic images. Each functional takes the same structure, which r²SCAN+rVV10 in our DFT code relaxed, mostly from a learned potential's proposal. Each element's binding energies are tied to one measured line, so the functionals' agreement on their size shows little, and it's their changes between members that test them. The runs have a frozen core, and on our test molecules r²SCAN's 2p shifts of Al, Si, P and S were on average 6 to 7% larger than all-electron PySCF's, by up to 0.6 eV, and some metals' were off by as large a share or more. A small shift whose initial- and final-state parts nearly cancel can be off by a larger one. A member with unlike atoms of an element gives the sort that its note names. Unless the quantity names an element, that atom can be of another element from one member to the next, as the one that binds comes first. Outside metals each face has its own zero, its vacuum level, so a change of binding energy between faces includes that of their potentials, and spectra wouldn't show it as it stands. Members can differ in their site and coverage, and their own records have the known errors."], "members": [{"member": "bare C54-TiSi₂(001)", "note": "2p3/2 of S, bonded to 2 Si and Ti of the surface; counted from free SOCl2's S bonded to O and 2 Cl; its sort is unchecked against measurements", "r²SCAN": -8.49, "RPBE": -8.27, "PBEsol": -8.09}, {"member": "bare CoSi₂(111), ending in a Si–Co–Si trilayer", "note": "2p3/2 of S in OS, bonded to O, and to Co and Si of the surface; counted from free SOCl2's S bonded to O and 2 Cl; its sort is unchecked against measurements", "r²SCAN": -6.11, "RPBE": -6.02, "PBEsol": -5.88}, {"member": "bare NiSi(010), in the setting Pnma, whose b is the shortest axis", "note": "2p3/2 of S in OS, bonded to O, and to Si and Ni of the surface; counted from free SOCl2's S bonded to O and 2 Cl; its sort is unchecked against measurements", "r²SCAN": -6.9, "RPBE": -6.77, "PBEsol": -6.58}, {"member": "bare NiAl(110)", "note": "2p3/2 of S in OS, bonded to O, and to Ni and Al of the surface; counted from free SOCl2's S bonded to O and 2 Cl; its sort is unchecked against measurements", "r²SCAN": -6.97, "RPBE": -6.84, "PBEsol": -6.65}, {"member": "bare RuAl(110)", "note": "2p3/2 of S, bonded to 2 Ru and Al of the surface; counted from free SOCl2's S bonded to O and 2 Cl; its sort is unchecked against measurements", "r²SCAN": -8.36, "RPBE": -8.11, "PBEsol": -7.86}], "agreement": {"margin": 0.1, "all methods": {"on_each_member's_sign": {"agree": 5, "disagree": 0}, "on_each_pair's_order": {"agree": 9, "disagree": 0, "too_close_to_tell": 1}}, "RPBE against r²SCAN": {"on_each_member's_sign": {"agree": 5, "disagree": 0}, "on_each_pair's_order": {"agree": 9, "disagree": 0, "too_close_to_tell": 1}, "mean_difference": 0.164, "mean_absolute_difference_as_percent_of_the_mean_size": 2.2, "mean_absolute_difference_in_changes_between_members_as_percent_of_their_mean_size": 6.6}, "PBEsol against r²SCAN": {"on_each_member's_sign": {"agree": 5, "disagree": 0}, "on_each_pair's_order": {"agree": 9, "disagree": 0, "too_close_to_tell": 1}, "mean_difference": 0.354, "mean_absolute_difference_as_percent_of_the_mean_size": 4.8, "mean_absolute_difference_in_changes_between_members_as_percent_of_their_mean_size": 10.0}}}, {"quantity": "O 1s binding energy from the Fermi level, in eV", "methods_and_checks": ["Plane-wave PAW DFT in VASP 6.6.1, as the difference of total energies with and without a core hole, corrected on a surface for the hole's periodic images. Each functional takes the same structure, which r²SCAN+rVV10 in our DFT code relaxed, mostly from a learned potential's proposal. Each element's binding energies are tied to one measured line, so the functionals' agreement on their size shows little, and it's their changes between members that test them. The runs have a frozen core, and on our test molecules r²SCAN's 2p shifts of Al, Si, P and S were on average 6 to 7% larger than all-electron PySCF's, by up to 0.6 eV, and some metals' were off by as large a share or more. A small shift whose initial- and final-state parts nearly cancel can be off by a larger one. A member with unlike atoms of an element gives the sort that its note names. Unless the quantity names an element, that atom can be of another element from one member to the next, as the one that binds comes first. Outside metals each face has its own zero, its vacuum level, so a change of binding energy between faces includes that of their potentials, and spectra wouldn't show it as it stands. Members can differ in their site and coverage, and their own records have the known errors."], "members": [{"member": "bare C54-TiSi₂(001)", "note": "1s of O, bonded to Si and Ti of the surface; its sort is unchecked against measurements", "r²SCAN": 529.77, "RPBE": 529.77, "PBEsol": 529.96}, {"member": "bare CoSi₂(111), ending in a Si–Co–Si trilayer", "note": "1s of O in OS, bonded to S, and to Si of the surface; its sort is unchecked against measurements", "r²SCAN": 530.84, "RPBE": 530.82, "PBEsol": 530.97}, {"member": "bare NiSi(010), in the setting Pnma, whose b is the shortest axis", "note": "1s of O in OS, bonded to S, and to Si of the surface; its sort is unchecked against measurements", "r²SCAN": 530.94, "RPBE": 530.9, "PBEsol": 531.06}, {"member": "bare NiAl(110)", "note": "1s of O in OS, bonded to S, and to Al of the surface; its sort is unchecked against measurements", "r²SCAN": 529.96, "RPBE": 529.97, "PBEsol": 530.13}, {"member": "bare RuAl(110)", "note": "1s of O, bonded to 2 Al and 2 Ru of the surface; its sort is unchecked against measurements", "r²SCAN": 529.8, "RPBE": 529.85, "PBEsol": 530.05}], "agreement": {"margin": 0.1, "all methods": {"on_each_member's_sign": {"agree": 5, "disagree": 0}, "on_each_pair's_order": {"agree": 7, "disagree": 0, "too_close_to_tell": 3}}, "RPBE against r²SCAN": {"on_each_member's_sign": {"agree": 5, "disagree": 0}, "on_each_pair's_order": {"agree": 8, "disagree": 0, "too_close_to_tell": 2}, "mean_difference": 0.0, "mean_absolute_difference_as_percent_of_the_mean_size": 0.0, "mean_absolute_difference_in_changes_between_members_as_percent_of_their_mean_size": 6.2}, "PBEsol against r²SCAN": {"on_each_member's_sign": {"agree": 5, "disagree": 0}, "on_each_pair's_order": {"agree": 7, "disagree": 0, "too_close_to_tell": 3}, "mean_difference": 0.172, "mean_absolute_difference_as_percent_of_the_mean_size": 0.0, "mean_absolute_difference_in_changes_between_members_as_percent_of_their_mean_size": 9.5}}}, {"quantity": "shift from free SOCl2's O bonded to S, in eV", "methods_and_checks": ["Plane-wave PAW DFT in VASP 6.6.1, as the difference of total energies with and without a core hole, corrected on a surface for the hole's periodic images. Each functional takes the same structure, which r²SCAN+rVV10 in our DFT code relaxed, mostly from a learned potential's proposal. Each element's binding energies are tied to one measured line, so the functionals' agreement on their size shows little, and it's their changes between members that test them. The runs have a frozen core, and on our test molecules r²SCAN's 2p shifts of Al, Si, P and S were on average 6 to 7% larger than all-electron PySCF's, by up to 0.6 eV, and some metals' were off by as large a share or more. A small shift whose initial- and final-state parts nearly cancel can be off by a larger one. A member with unlike atoms of an element gives the sort that its note names. Unless the quantity names an element, that atom can be of another element from one member to the next, as the one that binds comes first. Outside metals each face has its own zero, its vacuum level, so a change of binding energy between faces includes that of their potentials, and spectra wouldn't show it as it stands. Members can differ in their site and coverage, and their own records have the known errors."], "members": [{"member": "bare C54-TiSi₂(001)", "note": "1s of O, bonded to Si and Ti of the surface; counted from free SOCl2's O bonded to S; its sort is unchecked against measurements", "r²SCAN": -5.61, "RPBE": -5.59, "PBEsol": -5.39}, {"member": "bare CoSi₂(111), ending in a Si–Co–Si trilayer", "note": "1s of O in OS, bonded to S, and to Si of the surface; counted from free SOCl2's O bonded to S; its sort is unchecked against measurements", "r²SCAN": -3.01, "RPBE": -3.14, "PBEsol": -3.02}, {"member": "bare NiSi(010), in the setting Pnma, whose b is the shortest axis", "note": "1s of O in OS, bonded to S, and to Si of the surface; counted from free SOCl2's O bonded to S; its sort is unchecked against measurements", "r²SCAN": -3.48, "RPBE": -3.58, "PBEsol": -3.41}, {"member": "bare NiAl(110)", "note": "1s of O in OS, bonded to S, and to Al of the surface; counted from free SOCl2's O bonded to S; its sort is unchecked against measurements", "r²SCAN": -4.35, "RPBE": -4.43, "PBEsol": -4.26}, {"member": "bare RuAl(110)", "note": "1s of O, bonded to 2 Al and 2 Ru of the surface; counted from free SOCl2's O bonded to S; its sort is unchecked against measurements", "r²SCAN": -4.59, "RPBE": -4.58, "PBEsol": -4.35}], "agreement": {"margin": 0.1, "all methods": {"on_each_member's_sign": {"agree": 5, "disagree": 0}, "on_each_pair's_order": {"agree": 9, "disagree": 0, "too_close_to_tell": 1}}, "RPBE against r²SCAN": {"on_each_member's_sign": {"agree": 5, "disagree": 0}, "on_each_pair's_order": {"agree": 10, "disagree": 0}, "mean_difference": -0.056, "mean_absolute_difference_as_percent_of_the_mean_size": 1.6, "mean_absolute_difference_in_changes_between_members_as_percent_of_their_mean_size": 6.5}, "PBEsol against r²SCAN": {"on_each_member's_sign": {"agree": 5, "disagree": 0}, "on_each_pair's_order": {"agree": 9, "disagree": 0, "too_close_to_tell": 1}, "mean_difference": 0.122, "mean_absolute_difference_as_percent_of_the_mean_size": 3.0, "mean_absolute_difference_in_changes_between_members_as_percent_of_their_mean_size": 10.3}}}, {"quantity": "shift from the substrate's own line, of a surface atom that the species has changed, in eV", "methods_and_checks": ["Plane-wave PAW DFT in VASP 6.6.1, as the difference of total energies with and without a core hole, corrected on a surface for the hole's periodic images. Each functional takes the same structure, which r²SCAN+rVV10 in our DFT code relaxed, mostly from a learned potential's proposal. Each element's binding energies are tied to one measured line, so the functionals' agreement on their size shows little, and it's their changes between members that test them. The runs have a frozen core, and on our test molecules r²SCAN's 2p shifts of Al, Si, P and S were on average 6 to 7% larger than all-electron PySCF's, by up to 0.6 eV, and some metals' were off by as large a share or more. A small shift whose initial- and final-state parts nearly cancel can be off by a larger one. A member with unlike atoms of an element gives the sort that its note names. Unless the quantity names an element, that atom can be of another element from one member to the next, as the one that binds comes first. Outside metals each face has its own zero, its vacuum level, so a change of binding energy between faces includes that of their potentials, and spectra wouldn't show it as it stands. Members can differ in their site and coverage, and their own records have the known errors."], "members": [{"member": "bare C54-TiSi₂(001)", "note": "2p3/2 of surface Ti bonded to 6 Si, and to O of the species; its sort is unchecked against measurements", "r²SCAN": 0.81, "RPBE": 0.77, "PBEsol": 0.78}, {"member": "bare CoSi₂(111), ending in a Si–Co–Si trilayer", "note": "2p3/2 of surface Co bonded to 7 Si, and to S of the species; its sort is unchecked against measurements", "r²SCAN": 0.0, "RPBE": 0.0, "PBEsol": 0.0}, {"member": "bare NiSi(010), in the setting Pnma, whose b is the shortest axis", "note": "2p3/2 of surface Ni bonded to 4 Si, and to S of the species; its sort is unchecked against measurements", "r²SCAN": -0.74, "RPBE": -0.72, "PBEsol": -0.71}, {"member": "bare NiAl(110)", "note": "2p3/2 of surface Ni bonded to 6 Al and 3 Ni, and to S of the species; its sort is unchecked against measurements", "r²SCAN": 0.07, "RPBE": 0.06, "PBEsol": 0.05}, {"member": "bare RuAl(110)", "note": "3d5/2 of surface Ru bonded to 6 Al and 4 Ru, and to O of the species; its sort is unchecked against measurements", "r²SCAN": 0.07, "RPBE": 0.04, "PBEsol": 0.06}], "agreement": {"margin": 0.1, "all methods": {"on_each_member's_sign": {"agree": 2, "disagree": 0, "too_close_to_tell": 3}, "on_each_pair's_order": {"agree": 7, "disagree": 0, "too_close_to_tell": 3}}, "RPBE against r²SCAN": {"on_each_member's_sign": {"agree": 2, "disagree": 0, "too_close_to_tell": 3}, "on_each_pair's_order": {"agree": 7, "disagree": 0, "too_close_to_tell": 3}, "mean_difference": -0.012, "mean_absolute_difference_as_percent_of_the_mean_size": 5.9, "mean_absolute_difference_in_changes_between_members_as_percent_of_their_mean_size": 4.7}, "PBEsol against r²SCAN": {"on_each_member's_sign": {"agree": 2, "disagree": 0, "too_close_to_tell": 3}, "on_each_pair's_order": {"agree": 7, "disagree": 0, "too_close_to_tell": 3}, "mean_difference": -0.006, "mean_absolute_difference_as_percent_of_the_mean_size": 5.3, "mean_absolute_difference_in_changes_between_members_as_percent_of_their_mean_size": 4.4}}}]}